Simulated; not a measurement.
{"formula": "Zn(H2SO4)2(HSO4)2", "space_group": "P2_1/c", "property": "band gap under pressure", "method": {"name": "r²SCAN+rVV10, from cells of slightly less and more volume with the shape and atoms relaxed, at 0 K", "program": "dft", "known_error": "In our tests of r²SCAN on nine mostly stiff crystals without moments, the gap's dE/d ln V was on average 1.0 eV from the measured one and its dE/dP 7 meV per GPa, though a soft crystal's error per GPa can be many times that."}, "notes": ["Its molecules, chains or layers are only weakly bound to one another, so the modulus, and any slope per GPa, is rough.", "The remaining notes are on the crystal's structure and ground state.", "The gap in r²SCAN+rVV10 is typically 20 to 30% too narrow, by our tests."], "structure": {"cell": {"a": 4.983, "b": 15.278, "c": 7.689, "beta": 104.29}, "sites": [["Zn", "2a", 0, 0, 0], ["H", "4e", 0.1707, 0.2308, 0.7989], ["H", "4e", 0.2811, 0.5257, 0.0963], ["H", "4e", 0.4421, 0.7385, 0.8622], ["S", "4e", 0.1361, 0.6666, 0.2484], ["S", "4e", 0.4232, 0.0853, 0.7611], ["O", "4e", 0.0274, 0.1079, 0.1729], ["O", "4e", 0.0503, 0.2357, 0.3656], ["O", "4e", 0.2691, 0.0398, 0.5848], ["O", "4e", 0.2833, 0.5639, 0.7041], ["O", "4e", 0.2964, 0.6289, 0.135], ["O", "4e", 0.3023, 0.0596, 0.9068], ["O", "4e", 0.3236, 0.7162, 0.4056], ["O", "4e", 0.3726, 0.1787, 0.717]], "relaxed_in": "r²SCAN+rVV10", "starting_structure": "a calculated one from the Materials Project"}, "values": {"gap_slope_with_pressure_meV_per_GPa": 59.6, "gap_slope_with_log_volume_eV": -1.28, "least_direct_gap_slope_with_log_volume_eV": -2.05, "hydrostatic_bulk_modulus_GPa": 21.5}, "ground_state": {"method": "r²SCAN+rVV10", "program": "dft", "energy_above_hull_meV_per_atom": 0, "band_gap_eV": 6.3, "magnetic_order": "none"}, "notes_on_the_results": {"notes": ["With 2% less and more volume (steps of 0.02 in ln V), and the shape and atoms relaxed, the pressure changes by +0.47 and −0.39 GPa, which is a bulk modulus of 21.5 GPa. Each 1% of volume changes a by 0.22%, b by 0.08% and c by 0.70%, and the angles too.", "The r²SCAN+rVV10 gap changes by +27 meV when squeezed and by −25 meV when stretched, so dE/d ln V is −1.28 eV and dE/dP is 59.6 meV per GPa.", "The least direct gap changes by +43 meV when squeezed and by −39 meV when stretched, so its dE/d ln V is −2.05 eV and its dE/dP is 95.6 meV per GPa."]}, "run_times": {"this_property": ["r²SCAN+rVV10 relaxation in a fixed cell, 9 runs (54 atoms, 72 k-points): from 15 s (1 step) to 3.1 min (7 steps) on 16 vCPUs, summing to 11 min.", "r²SCAN+rVV10 single point with band energies, 3 runs (54 atoms, 20 k-points, bands at 53 k-points): 26 to 31 s each on 16 vCPUs (Intel Xeon), summing to 86 s.", "Together these used 3.3 vCPU-hours."]}}